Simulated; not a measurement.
{"formula": "Sr2BiInS5", "space_group": "Cmc2_1", "property": "electronic permittivity and Born charges", "method": {"name": "HSE06 perturbation theory, with the ions held, on the structure from r²SCAN+rVV10", "program": "dft", "known_error": "In our tests of HSE06 on 19 crystals without moments, the electronic permittivity was typically 2% from the measured one, and at worst 35% too low."}, "notes": ["The indices and the reflectance, at normal incidence, hold well below the gap and above the vibrations, and the polarisability is by Clausius and Mossotti's relation. A single permittivity is a mean over directions, and the single index and the reflectance follow from the mean electronic permittivity. The principal indices are listed lowest first, and the birefringence is their spread.", "Tensors have x along a and y in the plane of a and b, and a Born tensor is that of the atom at its site's listed position, with a row for each direction of the field. An element's sites are numbered in the structure's order.", "The structure's stability wasn't tested in HSE06.", "The values leave out spin–orbit coupling.", "The remaining notes are on the crystal's structure and ground state.", "Without spin–orbit coupling, the gap in r²SCAN+rVV10 of a compound of Pb, Bi or Po can be far wider than the real one, as it is in PbTe and Bi₂Te₃.", "With spin–orbit coupling a gap in r²SCAN+rVV10 is usually too narrow, so it needn't be nearer the real one than the gap without."], "caution": "Some of these results are doubtful; see the notes after them.", "values": {"electronic_permittivity": 6.34, "refractive_index": 2.52, "principal_refractive_indices": [2.443, 2.471, 2.638], "birefringence": 0.195, "reflectance_below_the_gap": 0.186, "electronic_polarisability_Å3_per_formula_unit": 34.3, "electronic_permittivity_tensor": [[6.96, 0, 0], [0, 6.11, 0], [0, 0, 5.97]], "born_charges_e": [{"site": "Sr1", "mean": 2.72, "tensor": [[2.43, 0, 0], [0, 2.85, 0.21], [0, 0.1, 2.88]]}, {"site": "Sr2", "mean": 2.71, "tensor": [[2.62, 0, 0], [0, 2.66, -0.41], [0, 0.2, 2.85]]}, {"site": "Bi", "mean": 4.39, "tensor": [[6.14, 0, 0], [0, 3.91, -0.21], [0, -0.13, 3.11]]}, {"site": "In", "mean": 2.88, "tensor": [[2.95, 0, 0], [0, 3.36, 0.1], [0, 0.34, 2.34]]}, {"site": "S1", "mean": -2.37, "tensor": [[-2.61, 0, 0], [0, -2.85, -0.18], [0, -0.12, -1.64]]}, {"site": "S2", "mean": -2.8, "tensor": [[-4.29, 0, 0], [0, -1.45, 0.07], [0, 0.27, -2.67]]}, {"site": "S3", "mean": -2.92, "tensor": [[-3.56, 0, 0], [0, -2.47, -0.28], [0, -0.44, -2.74]]}, {"site": "S4", "mean": -2.39, "tensor": [[-1.76, 0, 0], [0, -3.43, -0.13], [0, -0.17, -1.99]]}, {"site": "S5", "mean": -2.22, "tensor": [[-1.93, 0, 0], [0, -2.58, 0.03], [0, 0.3, -2.13]]}]}, "structure": {"cell": {"a": 4.061, "b": 17.787, "c": 12.425}, "sites": [["Sr", "4a", 0, 0.1101, 0], ["Sr", "4a", 0, 0.1293, 0.3717], ["Bi", "4a", 0, 0.2174, 0.6603], ["In", "4a", 0, 0.4477, 0.2382], ["S", "4a", 0, 0.0448, 0.6244], ["S", "4a", 0, 0.2817, 0.0093], ["S", "4a", 0, 0.316, 0.3207], ["S", "4a", 0, 0.3634, 0.6824], ["S", "4a", 0, 0.4933, 0.9127]], "relaxed_in": "r²SCAN+rVV10", "starting_structure": "a calculated one from the Alexandria database"}, "ground_state": {"method": "r²SCAN+rVV10", "program": "dft", "energy_above_hull_meV_per_atom": 0, "magnetic_order": "none"}, "notes_on_the_results": {"notes": ["Those differ slightly, which adds to the error of any difference between the runs, and can by itself fail a check.", "The field's first k-mesh was too coarse, so HSE06's response is from a finer one."]}, "run_times": {"this_property": ["HSE06 single point (18 atoms, 10 k-points): 69 s on 16 vCPUs (Intel Xeon).", "HSE06 DFPT permittivity and Born charges with their ground state (18 atoms, 10 k-points): 15 min on 32 vCPUs (Intel Xeon).", "r²SCAN DFPT permittivity and Born charges with their ground state (18 atoms, 10 k-points): 86 s on 16 vCPUs (Intel Xeon).", "r²SCAN DFPT permittivity and Born charges with their ground state (18 atoms, 40 k-points, further k-points of its own for the field's response): 53 s on 16 vCPUs (Intel Xeon).", "HSE06 DFPT permittivity and Born charges with their ground state (18 atoms, 81 k-points, further k-points of its own for the field's response): 4.9 min on 32 vCPUs (Intel Xeon).", "Together these used 12 vCPU-hours."]}}